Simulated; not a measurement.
{"material": "amorphous Si₈₁B₁₂Sr₇ oxide", "family": "silicate glasses and oxynitrides", "design": {"base": "Si", "second": "Sr", "second_percent": 7, "third": "B", "third_percent": 12, "fourth": null, "fourth_percent": 0, "nitrogen": 0}, "nominal_atomic_percent": {"B": 4.18, "O": 65.16, "Si": 28.22, "Sr": 2.44}, "method": "One cell of this glass, which learned potentials quenched from the melt and DFT then relaxed. One cell's values scatter about the glass's. Springs kept the hot anions from pairing. So fast a quench leaves more disorder than a real glass has, and the composition may really crystallise or unmix. VASP then calculated the cells in r²SCAN+rVV10 at one k-point, without spin. A cell counts as relaxed if no force is over 0.15 eV/Å. A learned potential proposes how the ions follow a strain or a field, and directions in which it slides are pinned. That can leave one cell's modulus a fifth too high. The moduli are Voigt's averages, an upper bound. Neighbours are counted within 1.32 times the cation's usual distance to its three nearest anions, and their means are over the cations. The mean bond length averages each kind of bond's median. The formation energy is from the elements' crystals and molecules, whose runs had their own cutoff and k-meshes, with no correction. The electrons' responses are plain r²SCAN's. The spectrum is of independent electrons on a finer mesh, with the empty bands raised by HSE06's shift. Tauc's line is fitted where α is 30,000 to 200,000 per cm, and no gap is given where it ends well below the cells' lowest transitions. The index is at 633 nm, from ε∞ in a finite field, with that spectrum's dispersion.", "check_against_measurements": {"summary": "Against measurements on dense films and bulk glasses of oxides and oxynitrides, this method's mean error, and its root-mean-square error in a change, were: density 1% low and 5% (45 cases); Young's modulus 18% low and 21% (29 cases); index 1% high and 3% (34 cases); dielectric constant κ 3% low and 37% (76 cases); Tauc gap 13% low and 23% (31 cases, and 1 with no value). Over amorphous materials of all sorts, they were 1% high and 2% for 50 bond lengths, and 1% high and 13% for 53 coordination numbers. No formation energy or thermal conductivity was compared.", "properties": {"density": {"bar": "met", "least_change_taken_as_resolved": "12%"}, "Young's modulus": {"bar": "missed, with an error in a change of 21% (23% among films), against a bar of 11% and 64% for predicting no change", "least_change_taken_as_resolved": "26%"}, "refractive index": {"bar": "missed, with an error in a change of 4.1% among films, against a bar of 3.5% and 19% for predicting no change", "least_change_taken_as_resolved": "7%"}, "dielectric constant κ": {"bar": "missed, with an error in a change of 37% (45% among films), against a bar of 15% and 90% for predicting no change", "least_change_taken_as_resolved": "45%"}, "Tauc gap": {"bar": "missed, with an error in a change of 23%, against a bar of 9% and 39% for predicting no change", "least_change_taken_as_resolved": "26%"}, "mean bond length": {"bar": "missed, with an error in a change of 2.7% among films, against a bar of 2% and 22% for predicting no change", "least_change_taken_as_resolved": "4%"}, "mean coordination number": {"bar": "missed, with an error in a change of 13% (15% among films), against a bar of 10% and 69% for predicting no change", "least_change_taken_as_resolved": "17%"}}}, "caution": "Some of these results are doubtful; see the notes after them.", "atoms_in_the_cell": {"B": 4, "O": 64, "Si": 28, "Sr": 2}, "density_g_per_cm3": 2.204, "youngs_modulus_gpa": 53.168, "mean_coordination": 3.971, "mean_bond_length_angstrom": 1.681, "formation_energy_ev_per_atom": -2.936, "static_dielectric_constant": 4.133, "refractive_index": 1.458, "tauc_gap_ev": 7.402, "bulk_modulus_gpa": 36.695, "shear_modulus_gpa": 21.123, "electronic_dielectric_constant": 2.104, "hse06_gap_between_levels_at_gamma_ev": 5.732, "failures": [], "structure_from_the_learned_potential": {"cubic_cell_side_angstrom": 11.521, "positions_angstrom": {"B": [[9.3, 4.036, 3.892], [4.058, 6.948, 10.536], [4.147, 3.035, 8.466], [5.562, 11.083, 2.295]], "O": [[4.227, 9.001, 7.338], [1.714, 9.675, 6.988], [0.444, 9.944, 9.279], [2.447, 0.469, 4.395], [10.281, 2.053, 0.762], [1.808, 5.025, 7.833], [3.373, 8.887, 4.954], [10.548, 8.745, 2.527], [2.479, 0.777, 1.718], [10.515, 10.415, 4.517], [5.326, 7.388, 10.377], [9.094, 6.465, 6.917], [1.386, 4.989, 10.45], [1.836, 2.808, 0.335], [2.433, 4.998, 5.184], [7.0, 6.268, 8.529], [10.869, 10.841, 7.1], [8.34, 4.905, 3.499], [0.948, 8.533, 4.221], [5.268, 3.288, 5.21], [7.295, 4.465, 6.709], [4.681, 10.775, 9.154], [6.921, 11.393, 2.304], [9.461, 3.742, 5.214], [3.427, 7.225, 0.199], [9.201, 2.243, 7.454], [7.865, 7.69, 10.505], [5.925, 1.446, 9.951], [6.054, 4.69, 2.135], [0.943, 7.482, 1.13], [9.985, 7.608, 0.317], [8.589, 4.115, 1.048], [5.364, 10.162, 1.265], [7.948, 9.101, 1.191], [0.009, 9.778, 0.334], [11.288, 4.434, 0.897], [2.92, 7.3, 2.823], [3.352, 3.642, 9.378], [8.516, 11.41, 6.034], [3.966, 1.642, 8.291], [2.255, 5.187, 1.413], [4.624, 0.071, 3.122], [3.456, 6.29, 9.508], [10.082, 7.89, 5.022], [6.676, 1.796, 6.711], [10.639, 1.339, 5.408], [9.096, 4.581, 8.699], [1.182, 0.399, 10.925], [11.015, 8.234, 7.48], [7.76, 0.122, 8.596], [0.117, 6.06, 6.119], [6.512, 8.88, 8.587], [10.15, 3.395, 3.025], [10.694, 2.688, 9.753], [6.035, 10.874, 6.863], [8.371, 1.869, 10.49], [11.169, 3.481, 7.206], [3.62, 1.034, 10.907], [10.244, 0.1, 10.447], [5.107, 3.677, 7.791], [7.807, 6.546, 1.45], [7.326, 11.026, 11.096], [2.592, 9.898, 2.645], [2.423, 7.178, 6.714]], "Si": [[2.454, 8.648, 3.647], [7.363, 0.367, 7.054], [10.05, 3.307, 8.415], [7.577, 5.026, 2.015], [10.13, 11.358, 5.762], [2.385, 6.825, 1.35], [0.098, 10.777, 10.611], [5.391, 9.863, 7.999], [1.284, 4.314, 0.389], [1.715, 5.737, 6.359], [2.894, 8.666, 6.504], [10.475, 7.124, 6.403], [7.356, 0.72, 10.041], [11.148, 8.404, 1.072], [6.657, 7.526, 9.475], [8.122, 5.447, 7.702], [6.133, 3.36, 6.535], [4.494, 0.79, 9.602], [10.178, 2.675, 6.162], [10.044, 3.528, 1.417], [0.251, 9.646, 7.702], [2.933, 11.455, 3.01], [2.484, 5.019, 9.261], [9.942, 1.655, 10.766], [10.895, 8.906, 4.077], [2.26, 1.26, 0.218], [7.003, 10.359, 0.992], [8.38, 7.685, 0.505]], "Sr": [[4.306, 1.008, 5.64], [4.145, 4.688, 3.57]]}}, "structure_relaxed_by_dft": {"cubic_cell_side_angstrom": 11.519, "positions_angstrom": {"B": [[9.301, 4.037, 3.894], [4.056, 6.953, 10.531], [4.144, 3.035, 8.469], [5.561, 11.098, 2.292]], "O": [[4.225, 8.99, 7.343], [1.715, 9.666, 6.981], [0.458, 9.938, 9.277], [2.438, 0.47, 4.406], [10.281, 2.041, 0.762], [1.802, 5.03, 7.831], [3.378, 8.897, 4.951], [10.552, 8.734, 2.524], [2.486, 0.799, 1.73], [10.512, 10.408, 4.519], [5.318, 7.411, 10.358], [9.086, 6.469, 6.919], [1.378, 4.994, 10.446], [1.827, 2.808, 0.317], [2.408, 4.968, 5.174], [6.998, 6.266, 8.538], [10.87, 10.844, 7.1], [8.345, 4.91, 3.494], [0.948, 8.531, 4.227], [5.267, 3.281, 5.201], [7.295, 4.462, 6.716], [4.687, 10.764, 9.16], [6.929, 11.412, 2.3], [9.462, 3.748, 5.219], [3.44, 7.21, 0.209], [9.204, 2.249, 7.456], [7.857, 7.706, 10.509], [5.928, 1.436, 9.954], [6.053, 4.655, 2.14], [0.95, 7.491, 1.114], [9.976, 7.577, 0.326], [8.588, 4.103, 1.051], [5.371, 10.179, 1.247], [7.945, 9.095, 1.208], [11.488, 9.771, 0.323], [11.279, 4.429, 0.898], [2.917, 7.304, 2.826], [3.347, 3.644, 9.379], [8.514, 11.409, 6.03], [3.968, 1.636, 8.298], [2.244, 5.187, 1.412], [4.617, 0.066, 3.127], [3.45, 6.293, 9.507], [10.075, 7.885, 5.018], [6.675, 1.797, 6.714], [10.642, 1.341, 5.409], [9.106, 4.588, 8.699], [1.183, 0.385, 10.943], [11.012, 8.235, 7.477], [7.761, 0.12, 8.592], [0.112, 6.062, 6.12], [6.525, 8.882, 8.57], [10.149, 3.385, 3.029], [10.707, 2.698, 9.753], [6.028, 10.874, 6.862], [8.377, 1.879, 10.478], [11.183, 3.478, 7.205], [3.619, 1.026, 10.911], [10.249, 0.108, 10.416], [5.1, 3.675, 7.783], [7.787, 6.533, 1.443], [7.353, 11.029, 11.098], [2.579, 9.905, 2.64], [2.434, 7.163, 6.686]], "Si": [[2.452, 8.655, 3.646], [7.36, 0.367, 7.05], [10.06, 3.315, 8.413], [7.573, 5.014, 2.016], [10.13, 11.358, 5.759], [2.385, 6.824, 1.35], [0.096, 10.773, 10.604], [5.39, 9.858, 7.996], [1.277, 4.313, 0.385], [1.705, 5.727, 6.351], [2.898, 8.657, 6.498], [10.467, 7.125, 6.402], [7.365, 0.722, 10.038], [11.138, 8.393, 1.065], [6.658, 7.535, 9.471], [8.119, 5.448, 7.707], [6.131, 3.36, 6.531], [4.495, 0.783, 9.609], [10.183, 2.68, 6.16], [10.044, 3.514, 1.421], [0.254, 9.645, 7.701], [2.927, 11.461, 3.016], [2.48, 5.022, 9.258], [9.95, 1.659, 10.756], [10.893, 8.9, 4.074], [2.261, 1.261, 0.224], [7.014, 10.367, 0.996], [8.37, 7.679, 0.512]], "Sr": [[4.284, 1.018, 5.657], [4.15, 4.694, 3.582]]}}, "notes_on_the_results": {"known_limit": "Over the 6 cells of amorphous Si₈₁B₁₂Sr₇ oxide, 3 of the 24 B atoms have only two neighbours. The learned potential's fast quench often leaves such atoms, so boron's coordination here, and the properties that depend on it, needn't be a real glass's."}, "run_times": ["melt and quench on the learned potential PET-MAD-S 1.6 (with VASP's single points, to correct its pressure), 6 runs (98 to 100 atoms): 5,409 to 9,269 s each on 4 vCPUs (AMD EPYC).", "r²SCAN+rVV10 relaxation in VASP, 6 runs (98 to 100 atoms): 276 to 1,962 s each on 16 vCPUs (AMD EPYC).", "r²SCAN response to a field in VASP, 4 runs (98 to 100 atoms): 1,463 to 2,088 s each on 16 vCPUs (AMD EPYC, Intel Xeon).", "r²SCAN+rVV10 force constants in VASP, 4 runs (98 to 100 atoms): 593 to 940 s each on 16 vCPUs (AMD EPYC, Intel Xeon).", "r²SCAN+rVV10 elastic constants in VASP, 6 runs (98 to 100 atoms): 924 to 1,415 s each on 16 vCPUs (AMD EPYC, Intel Xeon).", "HSE06 levels in VASP, 4 runs (98 to 100 atoms): 175 to 323 s each on 16 vCPUs (AMD EPYC, Intel Xeon).", "r²SCAN optical spectrum in VASP, 4 runs (98 to 100 atoms): 463 to 688 s each on 16 vCPUs (AMD EPYC, Intel Xeon).", "r²SCAN response to a field in VASP (again, by damped steps, as the Born charges had missed their sum rule), 2 runs (98 to 100 atoms): 1,934 to 2,352 s each on 16 vCPUs (AMD EPYC)."]}